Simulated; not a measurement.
{"formula": "Ba2ZrTe4", "space_group": "P2_1/m", "property": "spin–orbit splittings at the band edges", "method": {"name": "r²SCAN with spin–orbit coupling", "program": "dft", "known_error": "In our tests on 11 semiconductors with no atom heavier than tellurium, r²SCAN's split-off energies were typically 5% under the measured ones (in Carrier and Wei, arXiv:cond-mat/0403409), while its gaps are usually too narrow, and its spin splittings have had only one test against measurement (Sakano et al., arXiv:1205.3005)."}, "notes": ["The bands, and so the gap, were made self-consistent with spin–orbit coupling, with no atom moved.", "The crystal has an inversion, which with time reversal keeps every level twofold, so no band's spins are split.", "Coordinates of k are in the reciprocal axes of the conventional cell.", "The remaining notes are on the crystal's structure and ground state.", "The gap in r²SCAN+rVV10 is typically 20 to 30% too narrow, by our tests."], "values": {"r²SCAN_gap_without_the_coupling_eV": 1.66, "r²SCAN_gap_with_the_coupling_eV": 1.59, "valence_top_at": "zone-boundary point k = (0.5, 0, 0)", "conduction_bottom_at": "zone-boundary point k = (0.5, 0, 0)", "valence_spin_splitting_meV": 0, "valence_spin_splitting_coefficient_α_eV_Å": 0, "conduction_spin_splitting_meV": 0, "conduction_spin_splitting_coefficient_α_eV_Å": 0}, "structure": {"cell": {"a": 7.853, "b": 7.705, "c": 9.707, "beta": 108.26}, "sites": [["Ba", "2e", 0.2182, 0.25, 0.0505], ["Ba", "2e", 0.2607, 0.25, 0.5677], ["Zr", "2e", 0.7722, 0.25, 0.1981], ["Te", "2e", 0.5738, 0.25, 0.3831], ["Te", "2e", 0.5918, 0.25, 0.9088], ["Te", "4f", 0.0156, 0.5132, 0.2641]], "relaxed_in": "r²SCAN+rVV10", "starting_structure": "a calculated one from the Alexandria database"}, "ground_state": {"method": "r²SCAN+rVV10", "program": "dft", "energy_above_hull_meV_per_atom": 90, "magnetic_order": "none"}, "notes_on_the_results": {"notes": ["Without the coupling, neither edge is a threefold level that lies clear of the other bands, so no split-off energy is given."]}, "run_times": {"this_property": ["r²SCAN single point (14 atoms, 3×3×3 k-mesh): 12 s on 4 vCPUs (AMD EPYC).", "r²SCAN single point (14 atoms, 72 k-points): 9 s on 16 vCPUs (AMD EPYC).", "r²SCAN single point with band energies (14 atoms, 3×3×3 k-mesh, bands at 56 k-points): 17 s on 16 vCPUs (AMD EPYC).", "r²SCAN single point with band energies (14 atoms, 3×3×3 k-mesh, bands at 17 k-points): 23 s on 4 vCPUs (AMD EPYC).", "r²SCAN+SOC single point with band energies (14 atoms, 3×3×3 k-mesh, with a search for the band edges over many further k-points): 26 s on 16 vCPUs (AMD EPYC).", "Together these used 16 vCPU-minutes."]}}